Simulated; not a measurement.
{"formula": "C15H15NO5", "space_group": "P-1", "property": "effective masses", "method": {"name": "r²SCAN+rVV10 without spin–orbit coupling or phonons, as the bare bands' conductivity masses, averaged over each edge's carriers at 300 K", "program": "The DFT code and BoltzTraP2 26.3.1"}, "notes": ["A carrier's mass is the harmonic mean over directions.", "The distance to the next band is the least at one k-point, among the states within 0.1 eV of the edge.", "A density-of-states mass gives the effective density of states at 300 K, and can lie under the conductivity mass where a band isn't parabolic.", "Values are capped at 50 mₑ. A heavier mass is only rough, and the interpolation's noise can make it far too light.", "Coordinates of k are in the reciprocal axes of the conventional cell.", "The remaining notes are on the crystal's structure and ground state.", "In a crystal of molecules, the gap in r²SCAN+rVV10 was typically 35 to 45% narrower than by G₀W₀ in our tests."], "structure": {"cell": {"a": 7.185, "b": 8.877, "c": 11.063, "alpha": 67.62, "beta": 81.13, "gamma": 86.84}, "sites": [["C", "2i", 0.1097, 0.097, 0.0936], ["C", "2i", 0.1116, 0.1597, 0.558], ["C", "2i", 0.1585, 0.5029, 0.8188], ["C", "2i", 0.2266, 0.0652, 0.2019], ["C", "2i", 0.2981, 0.5987, 0.4221], ["C", "2i", 0.2832, 0.6892, 0.6083], ["C", "2i", 0.3218, 0.5077, 0.2355], ["C", "2i", 0.3217, 0.6329, 0.2829], ["C", "2i", 0.3325, 0.5428, 0.1016], ["C", "2i", 0.3311, 0.7967, 0.1931], ["C", "2i", 0.3271, 0.7148, 0.4677], ["C", "2i", 0.3469, 0.7042, 0.013], ["C", "2i", 0.3471, 0.8306, 0.0582], ["C", "2i", 0.3838, 0.1203, 0.6582], ["C", "2i", 0.4013, 0.8781, 0.369], ["H", "2i", 0.0446, -0.0132, 0.0983], ["H", "2i", 0, 0.182, 0.105], ["H", "2i", 0.0481, 0.2317, 0.6144], ["H", "2i", 0.0788, 0.2093, 0.4575], ["H", "2i", 0.0654, 0.0332, 0.6078], ["H", "2i", 0.0696, 0.5993, 0.8344], ["H", "2i", 0.0802, 0.3892, 0.8563], ["H", "2i", 0.1952, 0.1522, -0.0031], ["H", "2i", 0.2502, 0.4785, 0.4899], ["H", "2i", 0.2846, 0.489, 0.8657], ["H", "2i", 0.3136, 0.3821, 0.3043], ["H", "2i", 0.3304, 0.4434, 0.068], ["H", "2i", 0.3589, 0.7344, 0.9072], ["H", "2i", 0.3592, 0.954, -0.0136], ["H", "2i", 0.3609, 0.9744, 0.4067], ["O", "2i", 0.2319, 0.1633, 0.2547], ["O", "2i", 0.2116, 0.5393, 0.6804], ["O", "2i", 0.291, 0.0841, 0.766], ["O", "2i", 0.3025, 0.7907, 0.6544], ["O", "2i", 0.3136, 0.1663, 0.5448], ["N", "2i", 0.3223, 0.9187, 0.2465]], "relaxed_in": "r²SCAN+rVV10", "starting_structure": "a measured one from the Crystallography Open Database"}, "values": {"electron_mass_mₑ": 10, "electron_masses_by_direction_mₑ": {"at 21° from [101]": 5.9, "at 27° from the normal to the bc plane": 12, "at 21° from b": 31}, "electron_density_of_states_mass_mₑ": 8.5, "effective_density_of_conduction_states_at_300_K_per_cm3": 6.3e+20, "conduction_bottom_at": "zone-boundary point k = (0.5, −0.5, 0)", "distance_to_the_next_conduction_band_eV": 0.01, "hole_mass_mₑ": 5.3, "hole_masses_by_direction_mₑ": {"at 10° from c": 3.4, "at 10° from the normal to the bc plane": 3.9, "normal to the ac plane": "over 50"}, "hole_density_of_states_mass_mₑ": 5.1, "effective_density_of_valence_states_at_300_K_per_cm3": 2.9e+20, "valence_top_at": "Γ", "distance_to_the_next_valence_band_eV": 0.01}, "ground_state": {"method": "r²SCAN+rVV10", "program": "dft", "energy_above_hull_meV_per_atom": 211, "magnetic_order": "none"}, "notes_on_the_results": {"notes": ["Holes, whose edge lies at Γ: 3.38 mₑ at 10° from c, 3.87 at 10° from the normal to the bc plane and 100 normal to the ac plane, with a harmonic mean of 5.32. Their density-of-states mass, with all bands and valleys, is 5.10 mₑ. At the edge's own wavevector, the next band lies 0.21 eV lower. Among the states within 0.1 eV of the edge, that vertical distance falls to about 0.01 eV."], "on_the_method": {"known_error": "We have no test on crystals of molecules or on bands as narrow as its electrons' and holes', whose masses depend strongly on the functional, and whose real carriers often hop as small polarons."}}, "run_times": {"this_property": ["r²SCAN+rVV10 single point with band energies, 6 runs (72 atoms, 18 k-points): from 13 s (bands at 1 k-point) to 2.1 min (bands at 320 k-points) on 16 vCPUs (Intel Xeon), summing to 6.5 min.", "BoltzTraP2, band interpolation and Boltzmann transport (72 atoms, 4 bands, 410 irreducible k-points): 4 s on 4 vCPUs (AMD EPYC).", "Together these used 1.7 vCPU-hours."]}}